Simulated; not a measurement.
{"formula": "SeF", "space_group": "P1", "property": "lattice thermal conductivity", "of": {"temperature_K": 300}, "method": {"name": "harmonic phonons by finite displacements in r²SCAN+rVV10", "program": "Our DFT code for the forces and phonopy 4.13 for the interpolation, with our own scripts for the force constants and sums", "known_error": "In our tests of r²SCAN, 11 of 136 crystals with a measured structure had an imaginary mode, and in 7 crystals whose lowest mode was at 20i to 73i cm⁻¹, VASP's lay within 9 cm⁻¹ of it."}, "notes": ["Wavevectors q are in the reciprocal axes of the conventional cell.", "The remaining notes are on the crystal's structure and ground state.", "The gap of a halide in r²SCAN+rVV10 is typically 25 to 35% too narrow, by our tests."], "caution": "The crystal's structure or ground state is in some doubt; see the notes after the results.", "structure": {"cell": {"a": 4.872, "b": 6.812, "c": 6.392, "alpha": 72.24, "beta": 69.68, "gamma": 62.63}, "sites": [["Se", "1a", 0, 0, 0], ["Se", "1a", -0.0669, 0.7393, 0.4885], ["Se", "1a", 0.1145, 0.1877, 0.1968], ["Se", "1a", 0.5137, 0.2812, 0.929], ["F", "1a", -0.136, 0.6499, 0.7812], ["F", "1a", 0.181, 0.4471, 0.464], ["F", "1a", 0.6361, 0.6831, 0.4633], ["F", "1a", 0.6238, 0.0069, 0.5486]], "relaxed_in": "r²SCAN+rVV10", "starting_structure": "a calculated one from the Alexandria database"}, "values": {"conductivity_W_per_m_K": null}, "ground_state": {"method": "r²SCAN+rVV10", "program": "our DFT code", "energy_above_hull_meV_per_atom": 60, "magnetic_order": "none"}, "notes_on_the_results": {"notes": ["No conductivity was calculated, since the Boltzmann equation needs every phonon to be real.", "There are imaginary modes at 3 of the 8 wavevectors that were calculated. The lowest calculated mode is 16i cm⁻¹ at q = (0, 1/2, 1/2). It has 74% of its kinetic energy on Se and 26% on F. F moves furthest. So the crystal would probably distort at 0 K, unless zero-point motion prevents it. Heat can make such a structure stable, which harmonic phonons can't show. The interpolation between the waves goes down to 27i cm⁻¹, which may be its own error.", "The remaining notes are on the crystal's structure and ground state.", "The crystal's relaxation moved far from the starting structure.", "Another structure of this formula, one from Alexandria in space group P1 too but with its atoms arranged differently, lies 28 meV per atom below the crystal."]}, "run_times": {"this_property": ["Our DFT code, r²SCAN+rVV10 single point, 51 runs (8 atoms, 144 k-points): 19 to 38 s each on 4 vCPUs (Intel Xeon), summing to 23 min.", "Our DFT code, r²SCAN+rVV10 single point, 175 runs (16 atoms, 72 k-points): 9 to 48 s each on 16 vCPUs, summing to 51 min.", "Our DFT code, r²SCAN DFPT permittivity and Born charges with their ground state (8 atoms, 96 k-points, further k-points of its own for the field's response): 24 s on 16 vCPUs (Intel Xeon).", "phonopy, phonon spectrum and thermal properties from given force constants (8 atoms): 2 s on 4 vCPUs (AMD EPYC).", "phonopy, phonon density of states from given force constants (8 atoms): 2 s on 4 vCPUs (AMD EPYC).", "Together these used 15 vCPU-hours."]}}